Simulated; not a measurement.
{"formula": "CaCuAgSi2", "space_group": "I-4m2", "property": "plasma frequency and Fermi velocity", "method": {"name": "r²SCAN", "program": "The DFT code and BoltzTraP2 26.3.1", "known_error": "In our tests on 28 metals, its plasma frequencies missed the measured ones by 13% in the median and were mostly too high, most of all in the magnets Fe and FeSn, at 1.7 and 2.6 times the measured."}, "notes": ["BoltzTraP2 interpolated the bands from 210 irreducible k-points. The sums over the Fermi surface are at 300 K, without spin–orbit coupling. The plasma frequency is Drude's, unscreened. All electrons are taken to have one mean free path λ, which isn't calculated. Correlations that make electrons heavier are left out."], "values": {"plasma_frequency_eV": 5.62, "rms_fermi_velocity_1e5_m_per_s": 9.13, "resistivity_times_mean_free_path_1e-16_ohm_m2": 14.4, "lowest_plasma_frequency_eV": 5.3, "highest_plasma_frequency_eV": 6.21, "resistivity_times_mean_free_path_along_best_axis_1e-16_ohm_m2": 11.8, "resistivity_times_mean_free_path_along_worst_axis_1e-16_ohm_m2": 16.1}, "structure": {"cell": {"a": 4.147, "c": 10.228}, "sites": [["Ca", "2a", 0, 0, 0], ["Cu", "2c", 0, 0.5, 0.25], ["Ag", "2d", 0, 0.5, 0.75], ["Si", "4e", 0, 0, 0.3869]], "relaxed_in": "r²SCAN", "starting_structure": "a calculated one from the Open Quantum Materials Database"}, "ground_state": {"method": "r²SCAN", "program": "dft", "energy_above_hull_meV_per_atom": 41, "magnetic_order": "none"}, "notes_on_the_results": {"notes": ["The plasma frequency is 5.30 eV in the ab plane and 6.21 along c, with a root mean square of 5.62. On their own k-mesh, these sums have 0.26 states per eV and atom at the Fermi level.", "The resistivity times λ is 16.1 × 10⁻¹⁶ Ω m² in the ab plane and 11.8 along c, with a harmonic mean of 14.4."]}, "run_times": {"this_property": ["r²SCAN single point with band energies, 3 runs (5 atoms, 512 k-points): from 12 s (bands at 89 k-points) to 26 s (bands at 320 k-points) on 4 vCPUs (AMD EPYC), summing to 54 s.", "BoltzTraP2, band interpolation and Boltzmann transport, 2 runs (5 atoms, 3 bands): 8 s (89 irreducible k-points) and 9 s (210 irreducible k-points) on 4 vCPUs (Intel Xeon).", "Together these used 4.7 vCPU-minutes."]}}